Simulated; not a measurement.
{"formula": "BaAlF5", "space_group": "P2_12_12_1", "property": "surface energy and band edges", "of": {"face": "(1 1 0)", "termination": "half a plane of F, with F at 0.19 Å beneath it as cut"}, "method": {"name": "r²SCAN on a slab, with HSE06 for the band edges that are marked so", "program": "dft", "known_error": "In our tests on ten faces, ionisation energies were on average 0.4 eV off in HSE06 and 0.8 in r²SCAN, and up to 1.1 and 1.7 too low (MgO), and seven faces' affinities 0.3 and 0.4 eV off on average, and up to 0.9 and 1.2; the surface energy is untested."}, "notes": ["Those differ slightly, which adds to the error of any difference between the runs, and can by itself fail a check.", "The band edges are the crystal's own, and leave out the face's states in the gap.", "The cut leaves half of one plane on each side, and a face that ends in a whole plane can have very different values.", "The cut breaks 11.8 Ba–F (2.64 to 2.94 Å) and 2.0 Al–F (1.87 Å) bonds per nm², for the two new faces together.", "The slab is bare and stoichiometric. A learned potential (PET-OMat) chose its cut and starting positions, from which r²SCAN relaxed it, with its middle held. A reconstruction may have been missed.", "The remaining notes are on the crystal's structure and ground state.", "The gap of a halide in r²SCAN is typically 25 to 35% too narrow, by our tests."], "caution": "Some of these results are doubtful; see the notes after them.", "structure": {"cell": {"a": 4.873, "b": 5.625, "c": 13.695}, "sites": [["Ba", "4a", 0.2272, 0.1592, 0.3422], ["Al", "4a", 0.1787, 0.1492, 0.0841], ["F", "4a", 0.0269, 0.8444, 0.4988], ["F", "4a", 0.0495, 0.8999, 0.0197], ["F", "4a", 0.1074, 0.6492, 0.3318], ["F", "4a", 0.15, 0.0484, 0.667], ["F", "4a", 0.2008, 0.5954, 0.6483]], "relaxed_in": "r²SCAN", "starting_structure": "a measured one from the Crystallography Open Database", "slab": {"atoms": 140, "thickness_A": 18.4, "surface_cell": {"a": 7.44, "b": 13.69, "gamma": 90.0}}}, "values": {"surface_energy_J_per_m2": 0.41, "ionisation_energy_eV": 9.31, "electron_affinity_eV": 0.62, "ionisation_energy_hse06_eV": 10.42, "electron_affinity_hse06_eV": 0.41, "gap_at_face_eV": 7.83, "filled_surface_states_above_valence_top_eV": 0.53, "empty_surface_states_below_conduction_bottom_eV": 0.33, "tensile_surface_stress_averaged_over_directions_N_per_m": 0.4, "outer_atoms_move_out_from_slab_middle_A": {"F": -0.19}}, "ground_state": {"method": "r²SCAN", "program": "dft", "energy_above_hull_meV_per_atom": 0, "magnetic_order": "none"}, "notes_on_the_results": {"notes": ["The lowest of the face's empty states lies only 0.95 eV under the vacuum level, and so may reach well outside the face.", "The gap is wider than any in our tests, so the band edges may be off by more than in those."]}, "run_times": {"this_property": ["The learned potential PET-OMat, first guess at the structure, which DFT may not use (28 atoms): 10 s on 4 vCPUs (Intel Xeon).", "The learned potential PET-OMat, screening and relaxations of candidate slabs, 4 runs: from 65 s (at most 128 atoms, 1 face) to 8.1 min (at most 128 atoms, 13 faces) on 16 vCPUs, summing to 16 min.", "r²SCAN relaxation in a fixed cell, 5 runs (cell with vacuum): from 17 s (28 atoms, 12 k-points, 5 steps) to 3.0 min (140 atoms, 6 k-points, 6 steps) on 16 vCPUs, summing to 9.2 min.", "r²SCAN relaxation in a fixed cell (84 atoms, 6 k-points, cell with vacuum, 8 steps): 6 s on one H100 GPU.", "r²SCAN single point, 6 runs: from 25 s (28 atoms, 9 k-points, cell with vacuum) to 1.9 min (84 atoms, 6 k-points, cell with vacuum) on 4 vCPUs, summing to 5.6 min.", "r²SCAN single point, 6 runs (cell with vacuum): from 21 s (84 atoms, 2 k-points) to 2.1 min (140 atoms, 8 k-points) on 16 vCPUs, summing to 5.9 min.", "r²SCAN single point with band energies, 3 runs (cell with vacuum): from 1.9 min (56 atoms, 20 k-points, bands at 28 k-points) to 7.2 min (140 atoms, 8 k-points, bands at 18 k-points) on 16 vCPUs (AMD EPYC), summing to 14 min.", "r²SCAN single point with band energies (28 atoms, 18 k-points, bands at 1 k-point): 22 s on 4 vCPUs (AMD EPYC).", "HSE06 single point (28 atoms, 18 k-points): 24 s on 16 vCPUs (AMD EPYC).", "HSE06 single point, 2 runs (cell with vacuum): 3.1 min (28 atoms, 9 k-points) and 32 min (84 atoms, 3 k-points) on 16 vCPUs (AMD EPYC).", "HSE06 single point (84 atoms, 2 k-points, cell with vacuum): 13 min on 32 vCPUs (AMD EPYC).", "Together these used 29 vCPU-hours and 6 s of an H100.", "These runs were for 3 cuts of its faces together."]}}